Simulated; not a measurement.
{"formula": "Fe(SCN)2", "space_group": "C2/m", "property": "orbital make-up of the electronic states", "method": {"name": "r²SCAN+rVV10, with Löwdin's projections of the states", "program": "our DFT code", "known_error": "In our tests on 61 crystals, our DFT code and VASP agreed within 0.05 eV on a centre and 1 point on a share nine times in ten, but another choice of orbitals often changes a share by 10 to 60% of itself, and typically moves a centre by 0.1 eV, or by 0.3 for an early metal's d and 0.7 for a metal's p."}, "notes": ["Our DFT code projects the states on free atoms' orbitals, made orthogonal by Löwdin's method, and our own script averages over energy, so counts and shares are approximate.", "A shell's centre is the mean energy of the middle 80% of its filled states, over all its element's atoms, and its marks are the means around their 10% and 90% points. Its count includes its share of the bonds, so a formally empty shell has one too.", "What a shell has below the lowest energy that is counted, as in the 2s bands of N, O and F, is left out, so its count can be short.", "Energies are from the valence-band top, and states are counted down to −12 eV. A shell may have gaps between its marks, so its centre is a mean and needn't be a level. Weight in a distant band can pull a mark far out, and the centre too.", "The shares of the highest filled and the lowest empty state are means over any states that are degenerate with them. Those within 0.3 eV can differ, since a flatter band nearby can outweigh that state.", "The rest of the states lies in shells that aren't named, such as most elements' outer s, or in no orbital, as between the atoms. Most metals' empty p shells aren't projected on, so their neighbours' counts and shares take in part of that weight.", "The remaining notes are on the crystal's structure and ground state.", "Without a U, the gap in r²SCAN+rVV10 of a compound with moments on an open d shell can be several times too narrow.", "r²SCAN+rVV10 can choose the wrong magnetic order, or give one to a crystal that really has none."], "caution": "The crystal's structure or ground state is in some doubt; see the notes after the results.", "values": {"filled_shells": {"Fe 3d": {"electrons_per_atom": 6.3, "centre_eV": -3.19, "lower_mark_eV": -5.9, "upper_mark_eV": -0.4}, "C 2p": {"electrons_per_atom": 2.1, "centre_eV": -5.64, "lower_mark_eV": -7.0, "upper_mark_eV": -3.8}, "N 2p": {"electrons_per_atom": 3.7, "centre_eV": -5.37, "lower_mark_eV": -8.2, "upper_mark_eV": -2.3}, "S 3p": {"electrons_per_atom": 4.3, "centre_eV": -4.14, "lower_mark_eV": -7.8, "upper_mark_eV": -1.5}}, "shares_within_0.3_eV_of_the_valence_band_top_percent": {"Fe 3d": 82, "C 2p": 8, "S 3p": 7, "N 2p": 1, "the rest": 2}, "shares_within_0.3_eV_of_the_conduction_band_bottom_percent": {"Fe 3d": 83, "C 2p": 7, "S 3p": 4, "N 2p": 2, "the rest": 4}, "shares_of_the_highest_filled_state_percent": {"Fe 3d": 85, "S 3p": 7, "C 2p": 6, "N 2p": 2, "the rest": 2}, "shares_of_the_lowest_empty_state_percent": {"Fe 3d": 81, "C 2p": 10, "S 3p": 3, "N 2p": 2, "the rest": 4}}, "structure": {"cell": {"a": 10.538, "b": 3.7, "c": 6.096, "beta": 104.9}, "sites": [["Fe", "2a", 0, 0, 0], ["C", "4i", 0.2387, 0, 0.7837], ["N", "4i", 0.1373, 0, 0.8283], ["S", "4i", 0.3826, 0, 0.7266]], "relaxed_in": "r²SCAN+rVV10", "starting_structure": "a measured one from the Crystallography Open Database"}, "ground_state": {"method": "r²SCAN+rVV10", "program": "our DFT code", "energy_above_hull_meV_per_atom": 365, "magnetic_order": "antiferromagnetic"}, "notes_on_the_results": {"notes": ["The remaining notes are on the crystal's structure and ground state.", "In its magnetic order, a distortion shifts atoms by up to 0.01 Å, which is averaged out in the structure that is given."]}, "run_times": {"this_property": ["Our DFT code, r²SCAN+rVV10 single point with density of states (14 atoms, 150 k-points, 990-point k-mesh for the density of states, spin-polarised): 82 s on 16 vCPUs (AMD EPYC)."]}}